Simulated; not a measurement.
{"step": "Co(CO)(NO)* → Co(CO)* + NO*", "face": "Co(0001)", "about": "Part of a network of reactions for the thermal atomic layer deposition of Co on itself. The slab was cut from the crystal at rev-vdW-DF2's lattice (a = 2.478, c = 4.003 Å), and is 6.0 Å thick, with its lowest 50% of atoms held. It's a magnet in rev-vdW-DF2, with up to 1.7 μB on an atom, and the learned potentials that proposed its structures take no spin. In rev-vdW-DF2's tests of this slab with Cl, CO and an adatom, a finer k-mesh than the energies' moved an energy of adsorption by up to 0.02 eV (1.2%), a wider cell (where the site was the same) by 0.01 eV (0.7%), and more held layers by 0.02 eV (0.9%), where the percentages are of those energies' mean size. r²SCAN+rVV10 makes the clean slab a stronger magnet than rev-vdW-DF2 does (1.80 μB an atom against 1.67), and can stand apart on it: counted from CH₄ and H₂, it puts a C atom 0.67 eV higher, against at most 0.13 on the pure metals without spin.", "method": "Plane-wave PAW DFT in our DFT code. rev-vdW-DF2 made the structures and vibrations, from starts that learned potentials proposed, and r²SCAN+rVV10, optB88-vdW and RPBE are single points on those structures. optB88-vdW is close kin to rev-vdW-DF2, so their agreement shows little, and RPBE has no dispersion, so it binds large fragments too weakly. A star marks what is adsorbed. Each fragment is alone in its cell on a clean face, where a film that grows is crowded and rough. Energies are electronic, with no zero-point energy unless they say so. The slab is Co64, with its lowest 32 atoms held, in a cell of 0.85 nm² by 22.5 Å, with a dipole correction. Its k-mesh is 2×2 shifted for structures and 3×3 shifted for energies, which are extrapolated from a Gaussian smearing of 0.2 eV. Each energy had a search for lower electronic states. rev-vdW-DF2's also tested for a magnet, and the other methods have spin only where it found one. Wavenumbers are with the slab held still, so by the reduced mass the stretch of a bond to one of its atoms is too low, by up to about half where that atom is much the lighter. Reactants and products are each at their lowest found, and apart, from runs that aren't among those timed here. Atoms count as bonded within 1.22 times the sum of their covalent radii plus 0.1 Å, and hollows of different stacking aren't told apart.", "search": "The learned potential PET-MAD began 18 scans and 40 guesses with the bonds half made, and refined the lowest, which it also tried at 24 other places. Another learned potential climbed from 32 copies of the lowest tops. DFT tried 4 of the lowest paths, and a lower one may exist. Moves between sites and conformers are taken to be faster than the step. One calculator jumped between all these structures, which is the likely cause of any warning on its trajectory's energy.", "known_errors": ["Against 15 barriers of small molecules on Ru, Rh, Ir and NiAl, derived from measurements (three are those of functionals that match molecular beams, one of them RPBE), the mean absolute error was 0.41 eV (46% of the mean size) in rev-vdW-DF2, 0.50 (55%) in r²SCAN+rVV10, 0.35 (39%) in optB88-vdW and 0.16 (18%) in RPBE. On average rev-vdW-DF2 put the 7 from the gas 0.56 eV (77%) too low, the 5 splittings on the surface 0.29 eV (31%) too low and the 3 recombinations 0.28 eV (22%) too high. In rev-vdW-DF2, 29 differences between them of over 0.2 eV (0.87 on average) were 58% off, and 86% had the right sign. So rev-vdW-DF2 missed our pass mark (0.2 eV and 25%, with differences under 50% off and 85% right in sign). RPBE met it. Trends between faces are barely tested. No measured case had a halogen, a precursor or a large ligand, or was on Mo or a silicide.", "In all 26 whole reactions that were checked against tabulated enthalpies (of metal halides, carbonyls and RuO₄), all four methods put the way from the gaseous precursor to the film too far uphill, by a mean 1.6 to 1.9 eV a molecule (47% to 57% of the mean size). Their spread doesn't show this error, and how it's shared among the steps is unknown.", "A random 162 steps were searched again on PET-MAD alone, about three times as hard and from another seed. In rev-vdW-DF2 its top was over 0.1 eV lower (about 14% of a typical barrier) in 24, and that much higher in 11. Only 10 of the lower ones were converged saddles that lead to the products, and those were at most 0.5 eV lower.", "As a test of the program alone, VASP made r²SCAN+rVV10 single points on the same structures for 1099 steps of smaller fragments without spin. Its barriers differed from our DFT code's by a mean 0.004 eV (0.6% of their mean size), and by at most 0.03."], "outcome": "The top is a saddle that was converged on DFT's forces, with a negative curvature along its mode. DFT relaxations from its two sides gave the structures before and after it. Those could stop at 0.05 eV/Å, so either may be a shelf and no true minimum.", "top_above_the_reactants_eV": {"rev-vdW-DF2": 0.4, "r²SCAN+rVV10": 0.36, "optB88-vdW": 0.4, "RPBE": 0.21, "range": "0.19 eV, 55% of their mean size (0.04 eV without RPBE)"}, "reaction_energy_eV": {"rev-vdW-DF2": 0.23, "r²SCAN+rVV10": 0.21, "optB88-vdW": 0.22, "RPBE": -0.01, "range": "0.24 eV, 143% of their mean size (0.02 eV without RPBE)", "signs": "too near zero to tell"}, "rates": {"about": "By transition-state theory, at kT/h over the highest in free energy of the top and the two sides, with no tunnelling, diffusion or count of equivalent paths. Where two fragments meet, a constant is per site, and is to be multiplied by both coverages. The adsorbate's atoms vibrate harmonically on a rigid slab, with imaginary modes and those under 50 cm⁻¹ raised to that, which understates the entropy of what is loosely bound.", "°C": [200, 300, 400], "forward": {"rev-vdW-DF2_zero_point_change_to_the_top_eV": -0.03, "rev-vdW-DF2_prefactor_over_the_top_at_300_°C_per_s": "1.3e+13", "log10_rate_constant_per_s": {"rev-vdW-DF2": [9.1, 9.8, 10.4], "r²SCAN+rVV10": [9.5, 10.2, 10.7], "optB88-vdW": [9.1, 9.8, 10.4], "RPBE": [11.1, 11.5, 11.8], "range": [2.0, 1.7, 1.4], "range_without_RPBE": [0.4, 0.4, 0.3]}}, "backward": {"rev-vdW-DF2_zero_point_change_to_the_top_eV": -0.02, "rev-vdW-DF2_prefactor_over_the_top_at_300_°C_per_s": "3.9e+12", "log10_rate_constant_per_s": {"rev-vdW-DF2": [10.9, 11.2, 11.4], "r²SCAN+rVV10": [11.1, 11.4, 11.6], "optB88-vdW": [10.9, 11.2, 11.4], "RPBE": [10.4, 10.8, 11.1], "range": [0.7, 0.6, 0.5], "range_without_RPBE": [0.2, 0.2, 0.2]}}}, "in_rev-vdW-DF2": {"apart": {"Co(CO)(NO)*": "Co to 3 Co; C to 3 Co; N to 3 Co", "Co(CO)*": "Co to 3 Co; C to 3 Co", "NO*": "N to 3 Co"}, "along_the_path": {"before": {"eV_against_the_top_on_the_structures_mesh": -0.42, "parting_Co1–O5_Å": 1.89, "bonded": "Co to 3 Co; C to 3 Co; N to 3 Co"}, "top": {"eV_against_the_top_on_the_structures_mesh": 0.0, "parting_Co1–O5_Å": 2.83, "bonded": "Co to 3 Co; C to 3 Co; N to 3 Co"}, "after": {"eV_against_the_top_on_the_structures_mesh": -0.01, "parting_Co1–O5_Å": 3.24, "bonded": "Co to 4 Co; C to 3 Co; N to 3 Co"}}, "at_the_top": {"bonds_to_the_slab_Å": {"Co1–Co(s)": [2.25, 2.25, 2.5], "C2–Co(s)": [1.89, 1.97, 2.04], "N4–Co(s)": [1.85, 1.86, 1.89]}, "own_bonds_Å": {"Co1–C2": 2.16, "Co1–O3": 2.04, "C2–O3": 1.25, "N4–O5": 1.24}, "bader_charge_e": -0.96, "bader_charges_e": {"Co1": 0.48, "C2": 0.35, "O3": -1.07, "N4": -0.28, "O5": -0.45}, "work_function_eV": {"clean": 5.21, "with_it": 5.37}, "d_band_centre_of_the_bonded_atoms_when_clean_eV": -1.39, "moment_of_the_cell_μB": {"clean": 106.89, "with_it": 105.35}, "largest_move_of_a_slab_atom_Å": 0.11, "wavenumbers_cm-1": "70i 98 121 142 155 201 257 265 277 333 351 361 419 1350 1433", "structure_Å": "Co1 0.00 0.00 1.76; C2 -2.10 -0.30 1.38; O3 -1.84 -0.30 2.60; N4 2.88 -0.23 1.26; O5 2.73 -0.14 2.49; Co(s) -0.85 -1.02 -0.06; Co(s) 0.43 1.30 -0.03; Co(s) 1.62 -0.94 0.11; Co(s) -2.03 1.20 0.10; Co(s) -3.32 -0.95 0.09; Co(s) 2.90 1.23 0.07; Co(s) 4.15 -0.96 0.09"}}, "doubts": ["Some of these results are doubtful; see the notes after them."], "notes_on_the_results": {"doubts": ["Co(CO)(NO)* has a ligand that touches its Co only by another atom than the usual C, which is 2.45 Å away.", "Co(CO)(NO)* has a ligand that touches its Co only by another atom than the usual N, which is 2.55 Å away.", "Co(CO)* has a ligand that touches its Co only by another atom than the usual C, which is 2.40 Å away."]}, "run_times": ["a search for a fragment's poses with the learned potential PET-MAD (69 atoms): 621 s on 16 vCPUs (AMD EPYC).", "a search for a step's saddles with the learned potential PET-MAD (69 atoms): 1,243 s on 16 vCPUs (Intel Xeon).", "rev-vdW-DF2 search for a saddle and its ends in our DFT code, with the learned potential PET-MAD choosing the steps, 2 runs (69 atoms): 669 to 1,355 s each on 16 vCPUs (AMD EPYC).", "rev-vdW-DF2 relaxation of a slab in our DFT code (64 atoms): 82 s on 16 vCPUs (Intel Xeon).", "rev-vdW-DF2 single point on a slab in our DFT code, with a search for lower electronic states, 3 runs (64 to 69 atoms): 138 to 408 s each on 16 vCPUs (Intel Xeon).", "r²SCAN+rVV10 single point on a slab in our DFT code, with a search for lower electronic states, 2 runs (64 to 69 atoms): 241 to 671 s each on 16 vCPUs (AMD EPYC, Intel Xeon).", "optB88-vdW single point on a slab in our DFT code, with a search for lower electronic states, 2 runs (64 to 69 atoms): 277 to 321 s each on 16 vCPUs (Intel Xeon).", "RPBE single point on a slab in our DFT code, with a search for lower electronic states, 2 runs (64 to 69 atoms): 124 to 369 s each on 16 vCPUs (AMD EPYC, Intel Xeon).", "searches for saddles and their ends with a learned potential, and not DFT (69 atoms): 17 s on one shared H100.", "rev-vdW-DF2 force constants of an adsorbate by finite differences in our DFT code (69 atoms): 804 s on 16 vCPUs (Intel Xeon)."]}